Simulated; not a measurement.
{"material": "PdCu₃ on 4H-SiC(000-1)", "family": "contacts to silicon carbide", "design": {"semiconductor": "4H-SiC", "face": "(000-1)", "contact": "PdCu3"}, "name": "PdCu₃ on 4H-SiC(000-1)", "semiconductor": "4H-SiC", "semiconductor_face": "(000-1)", "contact": "PdCu3", "contact_structure": "relaxed from COD 5910109", "contact_space_group": "Pm-3m", "spin": "none, so any magnetic order is left out", "terminating_element": null, "segregated_element": null, "method": "Periodic cells of alternating semiconductor and contact, each with two interfaces and its own orientation of the contact, which takes the strain. The learned potential PET-MAD chose each cell's endings and arrangement. Our DFT code then relaxed all but the semiconductor's middle in r²SCAN (PAW, 480 eV). A barrier joins r²SCAN's Fermi level to the bulk's HSE06 band edges through the electrostatic potential in that middle, with spin–orbit coupling in the valence edge. It is the named face's, and the interface energy is the mean of that face's and the opposite one's. The interface energy is against the bulk semiconductor and the strained contact, whose strain energy is the learned potential's, at the chemical potentials given, which are in the middle of any range that is left free, and against the pure element for any added atoms. That with no reservoir has each cell at the potentials that favour it least, of those that the two crystals allow. A relaxation has settled once its forces are under 0.12 eV/Å and the next step promises under 0.03 eV, or once they are under 0.35 eV/Å and two steps have gained under 0.03 eV.", "check_against_measurements": {"summary": "This method failed its comparison with measurements on such contacts. Against 8 published barriers of cleanly laid or reacted contacts on bare 6H-SiC, it was 0.39 eV off (root mean square), and 0.18 eV too high on average. Seven more, on oxygen-covered 3C-SiC, were 0.71 eV too low. Over all 15, the difference between two contacts was 0.51 eV off, which is worse than the 0.41 eV of predicting none, and had the right sign in only 12 of 23 pairs that differ by 0.2 eV or more. Most compounds, and interface energies, are unchecked. The calculated gaps are 0.11 to 0.14 eV under the measured ones in Hara's thesis (Kyoto University). So these values are this method's, and aren't known to be a real contact's.", "properties": {}}, "notes": ["on this polar face the barrier is rough, as the potential's slope in the semiconductor's middle is followed in a straight line to the face", "every interface is clean and at 0 K; the search lets the outer 3 to 4 Å of each crystal mix, which for a reactive metal can take up most or all of the contact, as that may be only 11 Å thick", "the search is short and can miss the lowest arrangement, and the barriers have no image lowering or band bending", "the k-mesh is shifted to leave out the zone's centre, so states at a band's very edge aren't sampled; a negative barrier means that the Fermi level lies in the band, and its size is rough", "VASP supplied the band edges' small steps from the k-mesh to the true extrema, and the spin–orbit shift", "the search could add or remove outer atoms, so the element that meets the contact needn't be the one that usually ends this face"], "electron_barrier_eV": 1.4, "hole_barrier_eV": 1.74, "hse06_band_gap_eV": 3.14, "interface_energy_J_per_m2": 1.16, "interface_energy_with_no_reservoir_J_per_m2": 1.71, "values_are": "means over the cells", "cells_without_a_result": 0, "barrier_standard_error_eV": 0.26, "barrier_standard_error_is": "from these cells' scatter", "chemical_potentials_against_the_elements_eV": {"Si": -0.36, "C": -0.36, "Pd": -0.2, "Cu": -0.07}, "cells": [{"contact_face": "(111)", "contact_strains_percent": [2.6, 2.6], "area_angstrom2": 24.6, "formula": "C24Cu18Pd9Si28", "electron_barrier_eV": 1.14, "hole_barrier_eV": 2.0, "interface_energy_J_per_m2": 1.08, "rough_electron_barrier_at_the_opposite_face_eV": 1.71, "k_mesh": [6, 6, 1], "largest_force_eV_per_angstrom": 0.09, "relaxation_settled": true, "thickest_mixed_layer_angstrom": 0.3, "contact_atoms": 27, "contact_atoms_over_3.6_angstrom_from_the_semiconductors": 16, "structure_from_the_learned_potential": {"lattice_angstrom": [[4.614, 2.664, 0.0], [-4.614, 2.664, 0.0], [1.929, -0.521, 37.059]], "species": ["Cu", "Pd", "Cu", "Cu", "Si", "Cu", "Pd", "Pd", "Si", "Si", "Si", "C", "C", "C", "Si", "Si", "Si", "C", "C", "C", "Si", "Si", "Si", "C", "C", "C", "Si", "Si", "Si", "C", "C", "C", "Si", "Si", "Si", "C", "C", "C", "Si", "Si", "Si", "C", "C", "C", "Si", "Si", "Si", "C", "C", "C", "Si", "Si", "Si", "C", "C", "C", "Si", "Si", "Si", "Pd", "Pd", "Cu", "Cu", "Cu", "Cu", "Cu", "Pd", "Cu", "Cu", "Cu", "Pd", "Cu", "Cu", "Cu", "Pd", "Cu", "Cu", "Cu", "Pd"], "cartesian_positions_angstrom": [[2.22, 2.851, -15.019], [-0.142, 4.09, -14.991], [-0.108, 1.488, -14.953], [-2.492, 2.854, -14.924], [-1.563, 4.233, -12.998], [-1.553, 1.908, -12.741], [1.056, 2.806, -12.708], [-4.175, 2.816, -12.69], [-1.536, 2.669, -10.424], [1.528, 2.662, -10.4], [-4.598, 2.668, -10.394], [3.076, 3.548, -9.783], [-0.007, 3.554, -9.759], [-3.062, 3.555, -9.754], [-1.539, 0.893, -7.878], [-3.07, 3.554, -7.866], [-0.002, 3.552, -7.868], [-0.001, 1.776, -7.254], [-1.536, 4.445, -7.248], [1.538, 4.441, -7.252], [0.0, 1.777, -5.355], [1.539, 4.44, -5.354], [-1.538, 4.443, -5.352], [1.538, 0.888, -4.722], [-1.537, 0.89, -4.72], [-0.0, 3.552, -4.722], [1.538, 0.888, -2.832], [-1.538, 0.888, -2.832], [0.0, 3.552, -2.832], [-1.538, 2.664, -2.209], [0.0, 0.0, -2.209], [1.538, 2.664, -2.209], [-1.538, 2.664, -0.315], [0.0, 0.0, -0.315], [1.538, 2.664, -0.315], [1.538, 0.888, 0.315], [-1.538, 0.888, 0.315], [0.0, 3.552, 0.315], [1.538, 0.888, 2.203], [-1.538, 0.888, 2.203], [0.0, 3.552, 2.203], [0.0, 1.776, 2.826], [1.538, 4.44, 2.826], [-1.538, 4.44, 2.826], [0.004, 1.777, 4.718], [1.534, 4.442, 4.717], [-1.538, 4.434, 4.717], [1.538, 0.889, 5.37], [-1.541, 0.886, 5.332], [0.002, 3.549, 5.369], [3.071, 3.546, 7.2], [0.0, 3.547, 7.262], [1.536, 0.888, 7.264], [-0.011, 0.0, 7.858], [-1.54, 2.65, 7.86], [1.544, 2.666, 7.889], [-0.297, 0.222, 9.708], [-1.483, 2.298, 9.708], [1.846, 2.83, 9.771], [-3.428, 2.121, 11.258], [-1.388, 3.927, 11.303], [0.786, 2.197, 11.634], [-1.261, 1.051, 11.909], [0.224, 3.649, 13.648], [-2.006, 2.418, 13.73], [2.544, 2.306, 13.738], [0.317, 0.926, 13.798], [-0.529, 4.968, 15.835], [-0.495, 2.32, 15.806], [-2.801, 3.671, 15.856], [1.786, 3.684, 15.782], [1.043, 2.336, 17.896], [-3.585, 2.33, 17.912], [-1.277, 0.989, 17.9], [-1.269, 3.635, 17.914], [-2.047, 2.316, 20.011], [2.588, 2.313, 19.973], [0.267, 3.664, 19.98], [0.273, 1.025, 20.002]]}, "structure_relaxed_in_r2scan": {"lattice_angstrom": [[4.614, 2.664, 0.0], [-4.614, 2.664, 0.0], [1.928, -0.532, 37.024]], "species": ["Cu", "Pd", "Cu", "Cu", "Si", "Cu", "Pd", "Pd", "Si", "Si", "Si", "C", "C", "C", "Si", "Si", "Si", "C", "C", "C", "Si", "Si", "Si", "C", "C", "C", "Si", "Si", "Si", "C", "C", "C", "Si", "Si", "Si", "C", "C", "C", "Si", "Si", "Si", "C", "C", "C", "Si", "Si", "Si", "C", "C", "C", "Si", "Si", "Si", "C", "C", "C", "Si", "Si", "Si", "Pd", "Pd", "Cu", "Cu", "Cu", "Cu", "Cu", "Pd", "Cu", "Cu", "Cu", "Pd", "Cu", "Cu", "Cu", "Pd", "Cu", "Cu", "Cu", "Pd"], "cartesian_positions_angstrom": [[2.22, 2.873, -15.03], [-0.135, 4.118, -14.98], [-0.106, 1.521, -14.963], [-2.49, 2.89, -14.937], [-1.573, 4.272, -13.022], [-1.546, 1.964, -12.751], [1.079, 2.83, -12.708], [-4.205, 2.849, -12.685], [-1.537, 2.647, -10.426], [1.527, 2.653, -10.41], [-4.603, 2.66, -10.397], [3.073, 3.534, -9.769], [-0.01, 3.544, -9.761], [-3.061, 3.544, -9.754], [-1.539, 0.879, -7.877], [-3.069, 3.542, -7.872], [-0.003, 3.542, -7.874], [0.001, 1.766, -7.248], [-1.536, 4.433, -7.241], [1.538, 4.43, -7.245], [0.0, 1.771, -5.355], [1.538, 4.434, -5.354], [-1.537, 4.435, -5.353], [1.538, 0.884, -4.718], [-1.537, 0.884, -4.718], [0.001, 3.547, -4.718], [1.538, 0.888, -2.832], [-1.538, 0.888, -2.832], [0.0, 3.552, -2.832], [-1.538, 2.664, -2.209], [0.0, 0.0, -2.209], [1.538, 2.664, -2.209], [-1.538, 2.664, -0.315], [0.0, 0.0, -0.315], [1.538, 2.664, -0.315], [1.538, 0.888, 0.315], [-1.538, 0.888, 0.315], [0.0, 3.552, 0.315], [1.538, 0.888, 2.203], [-1.538, 0.888, 2.203], [0.0, 3.552, 2.203], [0.0, 1.776, 2.826], [1.538, 4.44, 2.826], [-1.538, 4.44, 2.826], [0.003, 1.776, 4.721], [1.532, 4.441, 4.721], [-1.538, 4.432, 4.721], [1.537, 0.889, 5.367], [-1.542, 0.885, 5.329], [0.001, 3.548, 5.367], [3.07, 3.547, 7.197], [0.0, 3.547, 7.269], [1.535, 0.887, 7.27], [-0.015, 0.002, 7.853], [-1.541, 2.648, 7.852], [1.543, 2.666, 7.894], [-0.291, 0.224, 9.712], [-1.486, 2.296, 9.708], [1.864, 2.853, 9.77], [-3.417, 2.123, 11.257], [-1.389, 3.951, 11.278], [0.769, 2.186, 11.616], [-1.278, 1.054, 11.932], [0.226, 3.644, 13.648], [-1.993, 2.436, 13.74], [2.535, 2.3, 13.742], [0.31, 0.918, 13.794], [-0.531, 4.959, 15.825], [-0.489, 2.316, 15.801], [-2.8, 3.672, 15.849], [1.794, 3.688, 15.772], [1.048, 2.342, 17.88], [-3.586, 2.332, 17.888], [-1.276, 0.988, 17.876], [-1.267, 3.634, 17.901], [-2.048, 2.316, 19.985], [2.592, 2.31, 19.95], [0.28, 3.666, 19.948], [0.267, 1.024, 19.97]]}}, {"contact_face": "(100)", "contact_strains_percent": [2.6, -1.3], "area_angstrom2": 41.0, "formula": "C40Cu39Pd15Si45", "electron_barrier_eV": 1.65, "hole_barrier_eV": 1.48, "interface_energy_J_per_m2": 1.25, "rough_electron_barrier_at_the_opposite_face_eV": 1.67, "k_mesh": [6, 4, 1], "largest_force_eV_per_angstrom": 0.056, "relaxation_settled": true, "thickest_mixed_layer_angstrom": 0.2, "contact_atoms": 54, "contact_atoms_over_3.6_angstrom_from_the_semiconductors": 35, "structure_from_the_learned_potential": {"lattice_angstrom": [[4.614, 2.664, 0.0], [-6.152, 5.327, 0.0], [0.173, -3.139, 38.714]], "species": ["Cu", "Cu", "Cu", "Cu", "Cu", "Cu", "Si", "Pd", "Pd", "Cu", "Cu", "Pd", "Si", "Si", "Si", "Si", "Si", "C", "C", "C", "C", "C", "Si", "Si", "Si", "Si", "Si", "C", "C", "C", "C", "C", "Si", "Si", "Si", "Si", "Si", "C", "C", "C", "C", "C", "Si", "Si", "Si", "Si", "Si", "C", "C", "C", "C", "C", "Si", "Si", "Si", "Si", "Si", "C", "C", "C", "C", "C", "Si", "Si", "Si", "Si", "Si", "C", "C", "C", "C", "C", "Si", "Si", "Si", "Si", "Si", "C", "C", "C", "C", "C", "Si", "Si", "Si", "Si", "Si", "C", "C", "C", "C", "C", "Cu", "Si", "Si", "Si", "Si", "Pd", "Pd", "Pd", "Cu", "Cu", "Cu", "Cu", "Cu", "Cu", "Cu", "Cu", "Cu", "Pd", "Cu", "Pd", "Cu", "Pd", "Cu", "Cu", "Cu", "Cu", "Cu", "Cu", "Cu", "Pd", "Cu", "Pd", "Cu", "Pd", "Cu", "Cu", "Cu", "Cu", "Cu", "Cu", "Cu", "Pd", "Cu", "Pd", "Cu", "Pd", "Cu"], "cartesian_positions_angstrom": [[2.321, 3.958, -14.52], [0.016, 2.637, -14.518], [-4.86, 5.711, -14.522], [-3.605, 3.526, -14.523], [-2.532, 7.04, -14.502], [-1.282, 4.883, -14.502], [-3.111, 5.264, -12.769], [-1.788, 3.084, -12.714], [1.812, 2.182, -12.705], [-0.5, 0.864, -12.695], [0.531, 4.402, -12.68], [-0.731, 6.64, -12.551], [-6.125, 5.318, -10.444], [0.004, 5.362, -10.442], [1.548, 2.655, -10.412], [-1.545, 2.68, -10.41], [-3.082, 5.326, -10.373], [0.007, 3.564, -9.795], [3.086, 3.556, -9.791], [-1.548, 6.213, -9.752], [-3.081, 3.555, -9.745], [-4.615, 6.212, -9.748], [0.002, 3.56, -7.886], [3.081, 3.552, -7.884], [-3.078, 3.552, -7.863], [-1.538, 6.217, -7.861], [-4.617, 6.217, -7.863], [-0.003, 1.783, -7.257], [1.54, 4.437, -7.257], [-3.077, 7.107, -7.25], [-1.536, 4.44, -7.251], [-4.616, 4.441, -7.242], [-0.001, 1.779, -5.357], [-4.614, 4.441, -5.35], [-3.076, 7.107, -5.354], [1.538, 4.439, -5.358], [-1.536, 4.441, -5.355], [1.537, 0.89, -4.722], [-3.074, 3.552, -4.722], [-1.539, 6.216, -4.72], [3.076, 3.554, -4.722], [0.0, 3.553, -4.722], [1.538, 0.888, -2.832], [-3.076, 3.552, -2.832], [-1.538, 6.215, -2.832], [3.076, 3.552, -2.832], [0.0, 3.552, -2.832], [-3.076, 5.327, -2.209], [-1.538, 2.664, -2.209], [0.0, 5.327, -2.209], [0.0, 0.0, -2.209], [1.538, 2.664, -2.209], [-3.076, 5.327, -0.315], [-1.538, 2.664, -0.315], [0.0, 5.327, -0.315], [0.0, 0.0, -0.315], [1.538, 2.664, -0.315], [1.538, 0.888, 0.315], [-3.076, 3.552, 0.315], [-1.538, 6.215, 0.315], [3.076, 3.552, 0.315], [0.0, 3.552, 0.315], [1.538, 0.888, 2.203], [-3.076, 3.552, 2.203], [-1.538, 6.215, 2.203], [3.076, 3.552, 2.203], [0.0, 3.552, 2.203], [0.0, 1.776, 2.826], [-4.614, 4.44, 2.826], [-3.076, 7.103, 2.826], [1.538, 4.44, 2.826], [-1.538, 4.44, 2.826], [-0.004, 1.773, 4.725], [-4.606, 4.442, 4.723], [-3.077, 7.103, 4.715], [1.539, 4.442, 4.728], [-1.542, 4.432, 4.717], [1.54, 0.894, 5.369], [-3.079, 3.556, 5.376], [-1.535, 6.213, 5.33], [3.074, 3.535, 5.358], [0.0, 3.553, 5.344], [-1.522, 6.212, 7.197], [-0.045, 3.537, 7.233], [1.539, 0.907, 7.263], [3.063, 3.56, 7.259], [-3.053, 3.532, 7.296], [-1.539, 2.64, 7.836], [-6.126, 5.306, 7.858], [-0.008, 5.321, 7.864], [-3.061, 5.354, 7.868], [1.499, 2.682, 7.897], [-1.244, 1.878, 9.643], [-2.767, 5.582, 9.713], [-1.404, 7.713, 9.731], [-0.22, 5.341, 9.746], [1.236, 2.934, 9.774], [-4.147, 4.448, 11.2], [2.958, 2.456, 11.264], [-0.586, 3.577, 11.348], [1.703, 4.83, 11.403], [0.587, 1.291, 11.416], [-1.813, 5.7, 11.831], [-1.155, 1.702, 13.214], [1.197, 3.018, 13.248], [-2.416, 3.866, 13.279], [-3.729, 6.145, 13.286], [-1.332, 7.552, 13.296], [0.018, 5.28, 13.318], [2.992, 2.602, 15.074], [0.68, 1.274, 15.109], [-4.168, 4.384, 15.112], [-1.866, 5.709, 15.065], [-0.594, 3.475, 15.065], [1.722, 4.807, 15.122], [-1.103, 1.709, 16.913], [-1.367, 7.48, 16.905], [-3.66, 6.159, 16.909], [-2.374, 3.933, 16.909], [-0.086, 5.255, 16.903], [1.201, 3.04, 16.91], [3.001, 2.597, 18.734], [0.693, 1.265, 18.732], [-4.179, 4.376, 18.722], [-1.871, 5.707, 18.731], [-0.588, 3.485, 18.732], [1.716, 4.818, 18.73], [-1.1, 1.704, 20.546], [-1.354, 7.481, 20.556], [-3.665, 6.15, 20.556], [-2.389, 3.936, 20.543], [-0.082, 5.269, 20.546], [1.209, 3.035, 20.548], [3.004, 2.601, 22.387], [0.694, 1.268, 22.379], [-4.171, 4.372, 22.384], [-1.868, 5.704, 22.382], [-0.594, 3.484, 22.352], [1.717, 4.816, 22.329]]}, "structure_relaxed_in_r2scan": {"lattice_angstrom": [[4.614, 2.664, 0.0], [-6.152, 5.327, 0.0], [0.174, -3.134, 38.692]], "species": ["Cu", "Cu", "Cu", "Cu", "Cu", "Cu", "Si", "Pd", "Pd", "Cu", "Cu", "Pd", "Si", "Si", "Si", "Si", "Si", "C", "C", "C", "C", "C", "Si", "Si", "Si", "Si", "Si", "C", "C", "C", "C", "C", "Si", "Si", "Si", "Si", "Si", "C", "C", "C", "C", "C", "Si", "Si", "Si", "Si", "Si", "C", "C", "C", "C", "C", "Si", "Si", "Si", "Si", "Si", "C", "C", "C", "C", "C", "Si", "Si", "Si", "Si", "Si", "C", "C", "C", "C", "C", "Si", "Si", "Si", "Si", "Si", "C", "C", "C", "C", "C", "Si", "Si", "Si", "Si", "Si", "C", "C", "C", "C", "C", "Cu", "Si", "Si", "Si", "Si", "Pd", "Pd", "Pd", "Cu", "Cu", "Cu", "Cu", "Cu", "Cu", "Cu", "Cu", "Cu", "Pd", "Cu", "Pd", "Cu", "Pd", "Cu", "Cu", "Cu", "Cu", "Cu", "Cu", "Cu", "Pd", "Cu", "Pd", "Cu", "Pd", "Cu", "Cu", "Cu", "Cu", "Cu", "Cu", "Cu", "Pd", "Cu", "Pd", "Cu", "Pd", "Cu"], "cartesian_positions_angstrom": [[2.309, 3.956, -14.512], [0.006, 2.624, -14.514], [-4.871, 5.709, -14.535], [-3.607, 3.52, -14.533], [-2.54, 7.04, -14.492], [-1.286, 4.879, -14.501], [-3.117, 5.265, -12.788], [-1.807, 3.104, -12.713], [1.792, 2.142, -12.701], [-0.541, 0.851, -12.672], [0.526, 4.387, -12.67], [-0.706, 6.652, -12.563], [-6.126, 5.314, -10.433], [0.0, 5.359, -10.432], [1.545, 2.661, -10.416], [-1.538, 2.67, -10.414], [-3.088, 5.321, -10.375], [0.008, 3.562, -9.79], [3.088, 3.554, -9.788], [-1.554, 6.208, -9.758], [-3.078, 3.552, -9.749], [-4.615, 6.213, -9.748], [0.006, 3.559, -7.884], [3.085, 3.554, -7.884], [-3.075, 3.551, -7.867], [-1.541, 6.215, -7.866], [-4.614, 6.217, -7.867], [0.002, 1.783, -7.252], [1.544, 4.438, -7.252], [-3.075, 7.108, -7.247], [-1.534, 4.439, -7.248], [-4.615, 4.439, -7.244], [0.0, 1.779, -5.355], [-4.613, 4.44, -5.351], [-3.075, 7.106, -5.352], [1.54, 4.439, -5.355], [-1.535, 4.44, -5.353], [1.538, 0.89, -4.722], [-3.074, 3.552, -4.722], [-1.538, 6.216, -4.72], [3.078, 3.554, -4.721], [0.002, 3.553, -4.721], [1.538, 0.888, -2.832], [-3.076, 3.552, -2.832], [-1.538, 6.215, -2.832], [3.076, 3.552, -2.832], [0.0, 3.552, -2.832], [-3.076, 5.327, -2.209], [-1.538, 2.664, -2.209], [0.0, 5.327, -2.209], [0.0, 0.0, -2.209], [1.538, 2.664, -2.209], [-3.076, 5.327, -0.315], [-1.538, 2.664, -0.315], [0.0, 5.327, -0.315], [0.0, 0.0, -0.315], [1.538, 2.664, -0.315], [1.538, 0.888, 0.315], [-3.076, 3.552, 0.315], [-1.538, 6.215, 0.315], [3.076, 3.552, 0.315], [0.0, 3.552, 0.315], [1.538, 0.888, 2.203], [-3.076, 3.552, 2.203], [-1.538, 6.215, 2.203], [3.076, 3.552, 2.203], [0.0, 3.552, 2.203], [0.0, 1.776, 2.826], [-4.614, 4.44, 2.826], [-3.076, 7.103, 2.826], [1.538, 4.44, 2.826], [-1.538, 4.44, 2.826], [-0.005, 1.772, 4.725], [-4.609, 4.439, 4.723], [-3.082, 7.1, 4.714], [1.537, 4.44, 4.728], [-1.543, 4.431, 4.717], [1.536, 0.89, 5.366], [-3.08, 3.554, 5.372], [-1.539, 6.212, 5.324], [3.073, 3.532, 5.352], [-0.003, 3.552, 5.344], [-1.531, 6.206, 7.187], [-0.043, 3.533, 7.232], [1.532, 0.897, 7.261], [3.061, 3.558, 7.251], [-3.059, 3.527, 7.287], [-1.542, 2.636, 7.828], [-6.136, 5.301, 7.856], [-0.015, 5.316, 7.854], [-3.067, 5.348, 7.864], [1.499, 2.676, 7.887], [-1.27, 1.911, 9.664], [-2.767, 5.56, 9.704], [-1.427, 7.676, 9.72], [-0.254, 5.39, 9.722], [1.292, 2.942, 9.752], [-4.151, 4.451, 11.21], [2.968, 2.471, 11.286], [-0.502, 3.638, 11.307], [1.744, 4.855, 11.47], [0.579, 1.297, 11.424], [-1.83, 5.696, 11.862], [-1.125, 1.722, 13.233], [1.204, 3.026, 13.271], [-2.393, 3.866, 13.29], [-3.732, 6.154, 13.307], [-1.33, 7.562, 13.309], [0.02, 5.29, 13.336], [2.999, 2.612, 15.077], [0.681, 1.28, 15.124], [-4.16, 4.388, 15.115], [-1.861, 5.714, 15.068], [-0.583, 3.488, 15.082], [1.731, 4.817, 15.134], [-1.098, 1.713, 16.919], [-1.362, 7.481, 16.907], [-3.651, 6.165, 16.91], [-2.368, 3.945, 16.917], [-0.083, 5.263, 16.912], [1.209, 3.044, 16.918], [3.002, 2.599, 18.732], [0.695, 1.267, 18.731], [-4.176, 4.38, 18.721], [-1.866, 5.71, 18.735], [-0.584, 3.489, 18.735], [1.72, 4.824, 18.729], [-1.1, 1.703, 20.54], [-1.353, 7.483, 20.552], [-3.663, 6.151, 20.55], [-2.39, 3.938, 20.537], [-0.075, 5.274, 20.542], [1.21, 3.036, 20.545], [3.001, 2.603, 22.376], [0.69, 1.268, 22.367], [-4.171, 4.374, 22.375], [-1.871, 5.705, 22.369], [-0.601, 3.483, 22.344], [1.714, 4.816, 22.324]]}}], "notes_on_the_results": {"notes": ["the search could add or remove atoms at the chemical potentials given, as if from a reservoir, and the interface energy includes what that gained; had the two crystals been their only source, with pure elements left over, the same cells would give 1.71 J/m², or less if those elements reacted in turn"]}, "run_times": ["structure search with the learned potential PET-MAD, 2 runs (79 to 139 atoms): 337 to 780 s each on 16 vCPUs (Intel Xeon).", "r²SCAN relaxation in our DFT code, 2 runs (79 to 139 atoms): 195 to 209 s each on 16 vCPUs (Intel Xeon).", "r²SCAN single point in our DFT code (79 atoms): 455 s on 16 vCPUs (Intel Xeon).", "r²SCAN single point in our DFT code (139 atoms): 201 s on 16 vCPUs (AMD EPYC)."]}